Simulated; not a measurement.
{"formula": "AgBiW2O8", "space_group": "I-4", "property": "surface energy and band edges", "of": {"face": "(1 1 4)", "terminations": ["O, with half a plane of O at 0.38 Å, half a plane of O at 0.79 Å and BiW at 0.93 Å beneath it as cut", "half a plane of O, with half a plane of O at 0.45 Å and AgWO at 0.99 Å beneath it as cut"]}, "method": {"name": "r²SCAN on a slab", "program": "dft"}, "notes": ["The cut isn't flat, but goes round some atoms.", "The cut breaks 8.5 Ag–O (2.52 to 2.55 Å) and 8.5 Bi–O (2.45 to 2.48 Å) bonds per nm², for the two new faces together.", "The slab's two sides differ, so its energy and stress are their means, and any pair of numbers is in the order of the terminations.", "The slab is bare and stoichiometric. A learned potential (PET-OMat) chose its cut.", "The values leave out spin–orbit coupling.", "The remaining notes are on the crystal's structure and ground state.", "r²SCAN puts Cu's and Ag's filled d levels too high, so such a compound's gap is typically 0.8 to 1.5 eV too narrow, and can close.", "With spin–orbit coupling a gap in r²SCAN is usually too narrow, so it needn't be nearer the real one than the gap without."], "caution": "Some of these results are doubtful; see the notes after them.", "structure": {"cell": {"a": 5.311, "c": 11.467}, "sites": [["Ag", "2a", 0, 0, 0], ["Bi", "2c", 0, 0.5, 0.25], ["W", "2b", 0, 0, 0.5], ["W", "2d", 0, 0.5, 0.75], ["O", "8g", 0.1457, 0.237, 0.4116], ["O", "8g", 0.1592, 0.7371, 0.8331]], "relaxed_in": "r²SCAN", "starting_structure": "a calculated one from the Open Quantum Materials Database", "slab": {"atoms": 96, "thickness_A": 18.2, "surface_cell": {"a": 7.51, "b": 10.17, "gamma": 68.3}}}, "values": {"mean_surface_energy_J_per_m2": null, "ionisation_energy_eV": null, "electron_affinity_eV": null}, "ground_state": {"method": "r²SCAN", "program": "dft", "energy_above_hull_meV_per_atom": 11, "magnetic_order": "none"}, "notes_on_the_results": {"notes": ["As cut, the slab has an electric field inside, from a polar cut or from charge that passes between its sides, and it wasn't relaxed. Another termination of this face needn't have one. Such a field tilts a slab's levels, and makes its energy depend on its thickness. So its figures are unreliable, and none is given as a value.", "The remaining notes are on the crystal's structure and ground state.", "The crystal lies 11 meV per atom above another structure of this formula, one from the Materials Project in space group C2/m."], "on_the_method": {"known_error": "None applies, since it gives no value."}}, "run_times": {"this_property": ["The learned potential PET-OMat, first guess at the structure, which DFT may not use (12 atoms): 11 s on 4 vCPUs (AMD EPYC).", "The learned potential PET-OMat, screening and relaxations of candidate slabs, 5 runs (at most 128 atoms): from 65 s (1 face) to 11 min (12 faces) on 16 vCPUs, summing to 21 min.", "r²SCAN single point, 20 runs: from 15 s (48 atoms, 4 k-points, cell with vacuum) to 11 min (96 atoms, 48 k-points, cell with vacuum) on 16 vCPUs, summing to 51 min.", "r²SCAN single point, 5 runs (12 atoms): from 12 s (63 k-points) to 20 s (80 k-points) on 4 vCPUs (Intel Xeon), summing to 83 s.", "r²SCAN relaxation in a fixed cell, 2 runs (9 k-points, cell with vacuum): 45 s (48 atoms, 8 steps) and 2.0 min (72 atoms, 9 steps) on 16 vCPUs (Intel Xeon).", "r²SCAN single point with band energies (72 atoms, 9 k-points, bands at 20 k-points, cell with vacuum): 2.2 min on 16 vCPUs (Intel Xeon).", "r²SCAN single point with band energies, 2 runs (12 atoms, bands at 1 k-point): 10 s (75 k-points) and 10 s (4×4×4 k-mesh) on 4 vCPUs (Intel Xeon).", "HSE06 single point with band energies (12 atoms, 75 k-points, bands at 5 k-points): 32 s on 16 vCPUs (Intel Xeon).", "HSE06 single point (48 atoms, 4 k-points, cell with vacuum): 1.8 min on 16 vCPUs (Intel Xeon).", "Together these used 21 vCPU-hours.", "These runs were for 7 cuts of its faces together."]}}